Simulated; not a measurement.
{"formula": "AgMg2AlSe4", "space_group": "I-42m", "property": "orbital make-up of the electronic states", "method": {"name": "r²SCAN+rVV10, with Löwdin's projections of the states", "program": "our DFT code", "known_error": "In our tests on 61 crystals, our DFT code and VASP agreed within 0.05 eV on a centre and 1 point on a share nine times in ten, but another choice of orbitals often changes a share by 10 to 60% of itself, and typically moves a centre by 0.1 eV, or by 0.3 for an early metal's d and 0.7 for a metal's p."}, "notes": ["Our DFT code projects the states on free atoms' orbitals, made orthogonal by Löwdin's method, and our own script averages over energy, so counts and shares are approximate.", "A shell's centre is the mean energy of the middle 80% of its filled states, over all its element's atoms, and its marks are the means around their 10% and 90% points. Its count includes its share of the bonds, so a formally empty shell has one too.", "Energies are from the valence-band top, and states are counted down to −12 eV, or −17 for Al 3p and Se 4p. A shell may have gaps between its marks, so its centre is a mean and needn't be a level. Weight in a distant band can pull a mark far out, and the centre too.", "The shares of the highest filled and the lowest empty state are means over any states that are degenerate with them. Those within 0.3 eV can differ, since a flatter band nearby can outweigh that state.", "These states are calculated without spin–orbit coupling, which would split Se 4p.", "The remaining notes are on the crystal's structure and ground state.", "r²SCAN+rVV10 puts Cu's and Ag's filled d levels too high, so such a compound's gap is typically 0.6 to 1.1 eV too narrow, and can close."], "caution": "Some of these results are doubtful; see the notes after them.", "structure": {"cell": {"a": 5.971, "c": 11.289}, "sites": [["Ag", "2a", 0, 0, 0], ["Mg", "4d", 0, 0.5, 0.25], ["Al", "2b", 0, 0, 0.5], ["Se", "8i", 0.2305, 0.2305, 0.3775]], "relaxed_in": "r²SCAN+rVV10", "starting_structure": "a calculated one from the Alexandria database"}, "values": {"filled_shells": {"Ag 4d": {"electrons_per_atom": 9.9, "centre_eV": -2.58, "lower_mark_eV": -3.6, "upper_mark_eV": -0.7}, "Al 3p": {"electrons_per_atom": 1.7, "centre_eV": null, "lower_mark_eV": null, "upper_mark_eV": -1.7}, "Se 4p": {"electrons_per_atom": 5.1, "centre_eV": -2.23, "lower_mark_eV": -4.1, "upper_mark_eV": -0.5}}, "shares_within_0.3_eV_of_the_valence_band_top_percent": {"Se 4p": 73, "Ag 4d": 23, "the rest": 4}, "shares_within_0.3_eV_of_the_conduction_band_bottom_percent": {"Se 4p": 6, "the rest": 93}, "shares_of_the_highest_filled_state_percent": {"Se 4p": 73, "Ag 4d": 23, "the rest": 4}, "shares_of_the_lowest_empty_state_percent": {"Se 4p": 1, "the rest": 99}}, "ground_state": {"method": "r²SCAN+rVV10", "program": "our DFT code", "energy_above_hull_meV_per_atom": 10, "magnetic_order": "none"}, "notes_on_the_results": {"notes": ["Part of Al 3p lies far down, among the s bands, which pull its lower mark down to −12.4 eV, and can pull its centre too, which comes out at −5.99 eV, so neither is given as a value.", "The rest of the states lies in shells that aren't named, such as most elements' outer s, or in no orbital, as between the atoms. At the conduction-band bottom it is so large that the named shells are a poor description. Most metals' empty p shells aren't projected on, so their neighbours' counts and shares take in part of that weight."]}, "run_times": {"this_property": ["Our DFT code, r²SCAN+rVV10 single point with density of states (8 atoms, 5×5×5 k-mesh, 11×11×11 k-mesh for the density of states): 16 s on 16 vCPUs (AMD EPYC)."]}}